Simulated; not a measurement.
{"title": "Selective deposition: Hf(NMe₂)₄ [tetrakis(dimethylamido)hafnium] on a layer of the inhibitor EtOH [ethanol] on bare Pt(111)", "layer": {"each_molecule_binds_by": "EtOH → C₂H₅O* + ½ H₂", "molecules_in_the_full_cell": 7, "molecules_per_nm2": 4.2, "note": "The layer is taken as given here, whether or not it would form and last at a process's temperature."}, "notation": "A star marks what is bound to the surface, and an inhibitor's group is written as its formula in square brackets.", "series": [{"series": "Selective deposition: Hf(NMe₂)₄ [tetrakis(dimethylamido)hafnium] on a layer of EtOH [ethanol] on each surface", "what_changes": "the surface"}, {"series": "Selective deposition: each precursor on a layer of EtOH [ethanol] on bare Pt(111)", "what_changes": "the precursor"}, {"series": "Selective deposition: Hf(NMe₂)₄ [tetrakis(dimethylamido)hafnium] on a layer of each inhibitor on bare Pt(111)", "what_changes": "the inhibitor"}], "method": {"slab": "The slab was cut from the bulk crystal, with 4 atomic layers. The lowest 2 are held at the bulk's places. Its pattern was then repeated in a wider cell. Learned potentials proposed the layer's packing. For this record DFT relaxed all but the 50 held atoms of the slab's 156 (Pt₁₀₀C₁₄H₃₅O₇), in a periodic cell of 13.88 by 13.88 Å at 120° (1.67 nm²) that is 30 Å high. Those atoms and that height are the full layer's.", "dft": "Plane-wave PAW DFT, with a cutoff of 570 eV (around which the plane waves fade out), a 2×2 mesh of k-points shifted from Γ by 0.5 and 0.5 of a step, Gaussian smearing of 0.2 eV and a dipole correction. Each gas is one molecule in a box, at the same cutoff. Structures were converged on r²SCAN+rVV10's own forces, to 0.05 eV/Å, or at worst 0.1, unless a doubt says otherwise, by our optimiser, in which a learned potential only chooses the next point. Each energy is then a single point with a search for lower electronic states, magnetic ones included. The values in optB88-vdW and rev-vdW-DF2 are such single points on r²SCAN+rVV10's structures, and not those methods' own minima or saddles.", "search": "The structures were proposed by the potential PET-MAD (PET-MAD-S 1.6, learned from r²SCAN without spin), with D3(BJ) added. For binding, the whole precursor was dropped on the layer from up to 28 starts, and the lowest were briefly annealed with the layer. A reaction's own start counts as bound too, unless the potential's way in to it has a hump that would hinder it. A lower start behind such a hump is noted, or listed as a reaction if it binds by over 1.8 eV. Each search's energies count from the lowest, in DFT, of a few forms of the layer alone, among them any lower one that it had itself made. These reactions were searched, unless a note says otherwise: the sort that is fastest on the clean face and up to two others, at the roomiest places that the layer leaves, and the likeliest of a few sorts of attack on the inhibitor. For each, the precursor was lowered into the layer from up to 28 starts, held with its bonds half made, and annealed. The lowest structures were climbed to saddles, or scanned along those bonds. Where the top was low, the precursor was also drawn back out by stages, to look for a higher point on its way in. DFT then converged the best path's top and its products, but didn't follow the path between them. A saddle has a negative curvature in DFT along the reacting bonds, and may have soft unstable motions besides. Where none was reached, the top is a structure that springs held, without the springs' energy, which can lie above or below the true saddle. Where the way in has a top too, the values are for the one whose free energy at 500 K is estimated to be higher, and each rate takes whichever is higher by its own method and temperature. A second learned potential also annealed some of the best structures, and its structure is used where DFT found that clearly lower. A lower pose or path, or another reaction altogether, may exist.", "states": "All of these are r²SCAN+rVV10's, unless a key names another method. An atom's number is its place in the cell, and a bonded neighbour is any atom within about 1.3 times the sum of the covalent radii, which at a saddle can be a mere contact. Energies count from the surface before the step, with any arriving gas far away. The dipole is the whole cell's, and is positive where its positive end is on top. The room above a site is the mean distance to the inhibitors' nearest heavy atom from points 1.5, 3 and 4.5 Å above it, each counted up to 6 Å. Positions are those of the precursor and the atoms that hold it, with the vacuum along +z.", "rates": "Rates are by transition-state theory, from each named method's energies on r²SCAN+rVV10's structures, with a value for each temperature. The spread is the range of the methods' logarithms. rev-vdW-DF2 and optB88-vdW are close kin, so their agreement shows little. Gases are ideal, with their translation, rigid rotation, symmetry number and spin. Estimated vibrations come from a rule of ours, which turns a gas's rigid motions into soft vibrations and is fitted to calculated ones, so their prefactors are only typical ones. On 919 calculated states, most of them outside that fit, it misses the free energy's thermal part by 12% on average (about 13-fold in a rate at 280 °C), and by far more with bulky ligands, so it's shifted to match a like calculated state where there is one. For a bulky precursor that is bonded or reacting on an insulator's layer, that shift instead comes from fits of ours to how tightly its structure is held, made on about 4,000 calculated states. With each face left out in turn, they miss those states' thermal part by 5% on average (about threefold in a rate at 250 °C). They're less sure in the most crowded states, and at a top that is no saddle. On a conductor's layer the same fits are used, and are less sure, since they were made on insulators. They're corrected there by half of their mean miss on the clean face, for that precursor or else for others. Every site is taken to cover 0.2 nm², to match the calculated one, to ignore its neighbours and to trap each molecule that strikes it while it's empty. Desorption follows from that by detailed balance. “At once” marks a constant over kT/h, about 10¹³ s⁻¹, where this theory fails and no spread is given. A reaction's rate is how fast an unreacted site is converted for good, if that were its only reaction. A product can fall back until its by-product leaves, or until a further step uses it up, which is assumed to take a second. Only the time that a site spends unreacted is counted, so a rate can exceed that step's. An H atom that splits off an arriving molecule on a metal is assumed not to return. The rate includes the wait for a molecule, so it can't exceed the collisions, and methods that all reach that limit may still differ on the barrier. Tunnelling, other conformers and a weakly bound molecule's free gliding are left out, so the spread isn't the whole error. These are single steps on an ideal face, and not rates of growth."}, "known_errors": ["This method's transition states missed our check against measurements: r²SCAN+rVV10 put 18 of 19, mostly of small molecules on silicon and metals, lower against the gas than experiments do, and was off by 0.38 eV on average (76% of their mean size, or 3.7 decades in a rate at 250 °C), and rev-vdW-DF2 by 0.30 eV (59%). A second check judged r²SCAN+rVV10's mean errors by pass marks that we fixed beforehand. Its measurements are mostly of small molecules, and its desorptions mostly of weakly bound ones, near 200 K. The 55 free-energy barriers to desorption from metals were 22% off, mostly too high, which passes, but is no better than guessing one value for all (rev-vdW-DF2 was 30% off, mostly too low, and misses). Without Au and Ag r²SCAN+rVV10's error is 32%, which would miss. The 31 on bare oxides and graphite were 18% off, which passes (rev-vdW-DF2 was 29% off, and misses). The 20 prefactors of desorption were 1.5 decades off, mostly too high, which only just passes, but is no better than guessing one value for all. The 16 free-energy barriers to a first reaction on metals were 26% off, mostly too low, which misses (rev-vdW-DF2 was 26% off, mostly too low, and misses). The 14 free-energy barriers to a layer's decomposition on metals were 51% off, mostly too high, which misses, and is no better than guessing one value for all (rev-vdW-DF2 was 50% off, and misses). The worst was four times too high, in a perfect layer that left its fragments no free site, and 3 more layers gave no value. The 10 chances that a precursor reacts at a collision were 4.2 decades off, too high in 8, which misses, and is no better than guessing one value for all (rev-vdW-DF2 was 4.0 decades off, too high in 8, and misses). About half of those references are our estimates from the dose that saturates a face, whereas the calculation is for its best site. The 12 chances that H₂ or CH₄ reacts at a collision with a metal were 1.6 decades off, too high in 12, which passes (rev-vdW-DF2 was 1.0 decades off, too high in 10, and passes). The 43 full layers' densities were 27% off, which misses. On metals the outcome was right for 42 of 43 molecules that react on heating, and 18 of 27 that leave whole, which misses. Another 5 of its slowest cases hadn't ended. No rate was checked for a precursor of Mo, Ru or Hf, on a native oxide, or for any precursor on a layer.", "The layer is one packing in a small periodic cell, on an ideal slab, and a missing molecule repeats in every cell. A real layer has a range of gaps, and boundaries and dirt, and can spread aside to make room. A co-reactant can also change it, as by hydrolysing a silane's remaining ligands. So these numbers don't say whether a real film grows. No barrier in a layer has been checked against a measurement.", "Forty cases on layers were searched again, from another seed and with twice the effort. In r²SCAN+rVV10, 76 bound states moved by 0.06 eV on average (5% of the binding), and three were lower by 0.2 to 0.9 eV. 126 reactions' tops moved by 0.15 eV (13% of their mean distance from the gas's level): 12 were lower by 0.2 to 1.3 eV, and 14 higher by 0.2 to 1.0. So the fastest rate at 250 °C moved over a hundredfold on 17 of 75 faces. Both searches share their potentials and their rules for sites, and can miss the same path.", "Outside the rates, energies are electronic ones, extrapolated to no smearing, with no zero-point, thermal or entropy terms and no spin–orbit coupling. They hold for this slab and coverage, and the slab's size wasn't varied for this case.", "These are calculated steps on ideal slabs, and no forecast of whether or where a film grows, even where the methods agree. A rule that we built on such steps called 22 of 50 published cases of selective deposition rightly (44%), where always saying “no selectivity” gets 25."], "on_the_full_layer": {"the_layer_alone": {"room_above_the_roomiest_site_Å": 2.8, "work_function_eV": 4.54, "dipole_e_Å": 1.17}, "binding": {"value": {"quantity": "adsorption energy of the whole precursor, which is negative where it binds", "eV": {"r²SCAN+rVV10": -0.64, "optB88-vdW": -0.65, "rev-vdW-DF2": -0.3}, "agreement": "The slab's 3 methods with dispersion agree on the sign, and span 0.35 eV, or 55% of r²SCAN+rVV10's value."}, "held_by": "bonding of its Hf to an inhibitor's O", "shortest_distances_Å": {"its Hf to an inhibitor's O": 2.43}, "height_of_its_Hf_above_the_undisturbed_layer's_highest_heavy_atom_Å": 1.9, "bader_charge_of_the_bound_molecule_e": 0.56, "notes_on_the_results": {"doubts": ["The search met a form of the layer that lies 0.23 eV below the one that it was given, and its energies count from that."]}}, "reactions": [{"sort": "scission of one of its C–H bonds", "equation": "Hf(NMe₂)₄ → C₈H₂₃HfN₄* + H*, by C–H scission"}], "not_searched": ["No further reaction was searched, since in the learned potential the precursor reacts freely with the face itself."], "rates": {"celsius": [150, 250, 350], "gas_pressure_Pa": 10, "log10_collisions_with_a_site_per_second": [4.1, 4.1, 4.0], "the_whole_molecule": {"vibrations": "estimated", "entropy_of_adsorption_J_per_mol_K_at_250_C_and_1_bar": -292, "desorption": {"log10_rate_constant_per_second": {"r²SCAN+rVV10": ["at once", "at once", "at once"], "rev-vdW-DF2": ["at once", "at once", "at once"], "optB88-vdW": ["at once", "at once", "at once"]}}, "log10_share_of_sites_taken_if_it_did_not_react": {"r²SCAN+rVV10": [-11.6, -13.1, -14.0], "rev-vdW-DF2": [-15.6, -16.3, -16.8], "optB88-vdW": [-11.5, -13.0, -14.0], "spread": [4.1, 3.3, 2.8]}}, "reactions": [{"equation": "Hf(NMe₂)₄ → C₈H₂₃HfN₄* + H*, by C–H scission"}]}}, "on_the_layer_with_one_molecule_missing": {"the_layer_alone": {"room_above_the_roomiest_site_Å": 3.5, "work_function_eV": 4.53, "dipole_e_Å": 1.19}, "binding": {"value": {"quantity": "adsorption energy of the whole precursor, which is negative where it binds", "eV": {"r²SCAN+rVV10": -1.56, "optB88-vdW": -1.53, "rev-vdW-DF2": -1.15}, "agreement": "The slab's 3 methods with dispersion agree on the sign, and span 0.41 eV, or 26% of r²SCAN+rVV10's value."}, "held_by": "bonding of its Hf to an inhibitor's O", "shortest_distances_Å": {"its Hf to an inhibitor's O": 2.24}, "height_of_its_Hf_above_the_undisturbed_layer's_highest_heavy_atom_Å": 1.5, "bader_charge_of_the_bound_molecule_e": 0.71}, "reactions": [{"sort": "scission of one of its C–H bonds", "equation": "Hf(NMe₂)₄ → C₈H₂₃HfN₄* + H*, by C–H scission"}], "not_searched": ["No further reaction was searched, since in the learned potential the precursor reacts freely with the face itself."], "rates": {"celsius": [150, 250, 350], "gas_pressure_Pa": 10, "log10_collisions_with_a_site_per_second": [4.1, 4.1, 4.0], "the_whole_molecule": {"vibrations": "estimated", "entropy_of_adsorption_J_per_mol_K_at_250_C_and_1_bar": -279, "desorption": {"log10_prefactor_per_second_at_250_C": 22.4, "arrhenius_activation_energy_eV_at_250_C": {"r²SCAN+rVV10": 1.55, "rev-vdW-DF2": 1.13, "optB88-vdW": 1.51}, "log10_rate_constant_per_second": {"r²SCAN+rVV10": [4.0, 7.5, 9.9], "rev-vdW-DF2": [8.9, 11.5, "at once"], "optB88-vdW": [4.4, 7.8, 10.2], "spread": [4.9, 4.0, null]}}, "log10_share_of_sites_taken_if_it_did_not_react": {"r²SCAN+rVV10": [-0.2, -3.4, -5.8], "rev-vdW-DF2": [-4.8, -7.4, -9.2], "optB88-vdW": [-0.4, -3.8, -6.1], "spread": [4.6, 4.0, 3.4]}}, "reactions": [{"equation": "Hf(NMe₂)₄ → C₈H₂₃HfN₄* + H*, by C–H scission"}]}}, "run_times": ["annealing of the layer with the learned potential PET-MAD and D3(BJ), 2 runs (148 to 156 atoms): 378 to 1,017 s each on 16 vCPUs (AMD EPYC, Intel Xeon).", "search for the precursor's poses on the layer with the learned potential PET-MAD and D3(BJ), 2 runs (185 to 193 atoms): 1,119 to 1,355 s each on 16 vCPUs (AMD EPYC).", "search for the precursor's reaction in the layer with the learned potential PET-MAD and D3(BJ), 2 runs (185 to 193 atoms): 3,694 to 5,296 s each on 16 vCPUs (AMD EPYC).", "r²SCAN+rVV10 relaxation of a molecule in the DFT code, with the learned potential PET-MAD choosing the steps (37 atoms): 141 s on 16 vCPUs (AMD EPYC).", "r²SCAN+rVV10 single point of a molecule in the DFT code, with a search for lower electronic states (37 atoms): 52 s on 16 vCPUs (AMD EPYC).", "r²SCAN+rVV10 relaxation, with the learned potential PET-MAD choosing the steps, 13 runs (148 to 193 atoms): 115 to 1,325 s each on 16 vCPUs (AMD EPYC, Intel Xeon).", "anneals by molecular dynamics, and relaxations with a learned potential, and not DFT, 6 runs (185 to 193 atoms): 128 to 199 s each on one shared H100.", "a run of the DFT code that needed more memory, 5 runs (148 to 193 atoms): 891 to 2,415 s each on 16 vCPUs (AMD EPYC, Intel Xeon).", "r²SCAN+rVV10 single point, with a search for lower electronic states, 5 runs (148 to 193 atoms): 1,114 to 4,379 s each on 32 vCPUs (AMD EPYC, Intel Xeon).", "r²SCAN+rVV10 single point, with a search for lower electronic states, 4 runs (156 to 185 atoms): 1,827 to 11,130 s each on 16 vCPUs (AMD EPYC, Intel Xeon).", "r²SCAN+rVV10 search for a saddle in the DFT code, with the learned potential PET-MAD choosing the steps, 4 runs (185 to 193 atoms): 2,611 to 4,850 s each on 16 vCPUs (AMD EPYC, Intel Xeon).", "rev-vdW-DF2 single point, with a search for lower electronic states, 3 runs (156 to 193 atoms): 866 to 1,723 s each on 32 vCPUs (Intel Xeon).", "optB88-vdW single point, with a search for lower electronic states, 6 runs (148 to 193 atoms): 1,027 to 3,924 s each on 16 vCPUs (AMD EPYC, Intel Xeon).", "rev-vdW-DF2 single point of a molecule in the DFT code, with a search for lower electronic states (37 atoms): 38 s on 16 vCPUs (AMD EPYC).", "optB88-vdW single point of a molecule in the DFT code, with a search for lower electronic states (37 atoms): 36 s on 16 vCPUs (AMD EPYC).", "optB88-vdW single point, with a search for lower electronic states, 2 runs (185 to 193 atoms): 659 to 1,620 s each on 32 vCPUs (AMD EPYC, Intel Xeon).", "rev-vdW-DF2 single point, with a search for lower electronic states, 5 runs (148 to 193 atoms): 1,118 to 2,373 s each on 16 vCPUs (AMD EPYC, Intel Xeon).", "r²SCAN+rVV10 relaxation, with the learned potential PET-MAD choosing the steps (185 atoms): 1,343 s on 32 vCPUs (AMD EPYC)."]}